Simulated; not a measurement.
{"formula": "Al7BN8", "space_group": "Cm", "property": "Raman spectrum", "method": {"name": "harmonic modes at Γ, from force constants, Born charges and Raman tensors by perturbation theory in r²SCAN, with Placzek's formula for a powder's areas at 532 nm and 300 K, off resonance", "program": "The DFT code, with our own scripts for the modes, their symmetries and their areas", "known_error": "In our tests on 40 insulators, half of 110 measured Raman lines were met within 1.4%, and nine in ten within 7%; the line of largest area was the one that is measured strongest in 8 of 10 crystals (whose spectra we took from memory), and no efficiency was set against a measured one."}, "notes": ["Strongest means of largest area. Widths aren't calculated, and a narrow line may stand taller.", "Only a few kinds of bond are examined in naming a mode's motion, so it may also stretch others.", "The remaining notes are on the crystal's structure and ground state.", "The gap in r²SCAN is typically 20 to 30% too narrow, by our tests."], "caution": "Some of these results are doubtful; see the notes after them.", "structure": {"cell": {"a": 9.765, "b": 6.091, "c": 7.182, "beta": 132.7}, "sites": [["Al", "2a", 0, 0, 0], ["Al", "2a", 0.0951, 0, 0.6771], ["Al", "2a", 0.5158, 0, 0.004], ["Al", "4b", 0.2637, 0.2519, 0.5113], ["Al", "4b", 0.3422, 0.2446, 0.1726], ["B", "2a", 0.5887, 0, 0.6741], ["N", "2a", 0.3235, 0, 0.0039], ["N", "2a", 0.4203, 0, 0.6709], ["N", "2a", 0.7938, 0, 0.9766], ["N", "2a", 0.9055, 0, 0.6749], ["N", "4b", 0.0727, 0.2707, 0.5221], ["N", "4b", 0.1504, 0.2458, 0.1743]], "relaxed_in": "r²SCAN", "starting_structure": "an ordered model of a disordered alloy, made by putting other elements into a structure from the Materials Project or the Crystallography Open Database and relaxing it with the learned potential PET-OMat"}, "values": {"lines_allowed_by_symmetry": 45, "strongest_line_cm-1": 424, "strongest_line_percent_of_area": 13, "strongest_line_efficiency_1e-9_per_cm_per_sr": 36, "total_efficiency_1e-9_per_cm_per_sr": 270, "lines": [{"frequency_cm-1": 241, "symmetry": "A″", "area_percent_of_strongest": 2, "kinetic_energy_and_motion": "Al 71%, N 29%"}, {"frequency_cm-1": 252, "symmetry": "A″", "area_percent_of_strongest": 4, "kinetic_energy_and_motion": "Al 72%, N 28%"}, {"frequency_cm-1": 254, "symmetry": "A′", "area_percent_of_strongest": 1, "kinetic_energy_and_motion": "Al 70%, N 29%"}, {"frequency_cm-1": 271, "symmetry": "A″", "area_percent_of_strongest": 3, "kinetic_energy_and_motion": "Al 73%, N 27%"}, {"frequency_cm-1": 274, "symmetry": "A′", "area_percent_of_strongest": 1, "kinetic_energy_and_motion": "Al 74%, N 24%"}, {"frequency_cm-1": 283, "symmetry": "A″", "area_percent_of_strongest": 1, "kinetic_energy_and_motion": "Al 75%, N 23%"}, {"frequency_cm-1": 303, "symmetry": "A″", "area_percent_of_strongest": 6, "kinetic_energy_and_motion": "Al 74%, N 24%"}, {"frequency_cm-1": 303, "symmetry": "A′", "area_percent_of_strongest": 6, "kinetic_energy_and_motion": "Al 74%, N 24%"}, {"frequency_cm-1": 317, "symmetry": "A′", "area_percent_of_strongest": 2, "kinetic_energy_and_motion": "Al 78%, N 22%"}, {"frequency_cm-1": 319, "symmetry": "A″", "area_percent_of_strongest": 2, "kinetic_energy_and_motion": "Al 75%, N 24%"}, {"frequency_cm-1": 359, "symmetry": "A′", "area_percent_of_strongest": 2, "kinetic_energy_and_motion": "Al 66%, N 27%"}, {"frequency_cm-1": 377, "symmetry": "A′", "area_percent_of_strongest": 1, "kinetic_energy_and_motion": "Al 61%, N 32%"}, {"frequency_cm-1": 398, "symmetry": "A″", "area_percent_of_strongest": "<1", "kinetic_energy_and_motion": "Al 65%, N 23%"}, {"frequency_cm-1": 424, "symmetry": "A″", "area_percent_of_strongest": 100, "kinetic_energy_and_motion": "N 55%, B 33%; stretches B–N antisymmetrically"}, {"frequency_cm-1": 449, "symmetry": "A′", "area_percent_of_strongest": 8, "kinetic_energy_and_motion": "Al 72%, N 18%"}, {"frequency_cm-1": 478, "symmetry": "A′", "area_percent_of_strongest": 47, "kinetic_energy_and_motion": "N 53%, B 31%, Al 17%; stretches B–N antisymmetrically"}, {"frequency_cm-1": 535, "symmetry": "A′", "area_percent_of_strongest": 39, "kinetic_energy_and_motion": "Al 69%, N 29%"}, {"frequency_cm-1": 558, "symmetry": "A′", "area_percent_of_strongest": 15, "kinetic_energy_and_motion": "Al 60%, N 33%"}, {"frequency_cm-1": 569, "symmetry": "A′", "area_percent_of_strongest": 10, "kinetic_energy_and_motion": "Al 49%, N 40%"}, {"frequency_cm-1": 592, "symmetry": "A′", "area_percent_of_strongest": 13, "kinetic_energy_and_motion": "Al 55%, N 33%; stretches Al–N"}, {"frequency_cm-1": 592, "symmetry": "A″", "area_percent_of_strongest": 8, "kinetic_energy_and_motion": "Al 51%, N 43%; stretches Al–N"}, {"frequency_cm-1": 605, "symmetry": "A″", "area_percent_of_strongest": 3, "kinetic_energy_and_motion": "Al 70%, N 26%"}, {"frequency_cm-1": 607, "symmetry": "A′", "area_percent_of_strongest": 16, "kinetic_energy_and_motion": "Al 83%, N 17%"}, {"frequency_cm-1": 630, "symmetry": "A″", "area_percent_of_strongest": "<1", "kinetic_energy_and_motion": "N 80%, Al 20%; turns BN₄ groups"}, {"frequency_cm-1": 644, "symmetry": "A′", "area_percent_of_strongest": 10, "kinetic_energy_and_motion": "N 72%, Al 25%; stretches Al–N"}, {"frequency_cm-1": 657, "symmetry": "A′", "area_percent_of_strongest": 40, "kinetic_energy_and_motion": "N 50%, Al 41%"}, {"frequency_cm-1": 667, "symmetry": "A″", "area_percent_of_strongest": 20, "kinetic_energy_and_motion": "N 65%, Al 35%; stretches Al–N"}, {"frequency_cm-1": 671, "symmetry": "A′", "area_percent_of_strongest": 45, "kinetic_energy_and_motion": "N 70%, Al 26%; stretches Al–N"}, {"frequency_cm-1": 676, "symmetry": "A″", "area_percent_of_strongest": 13, "kinetic_energy_and_motion": "N 67%, Al 31%; stretches Al–N"}, {"frequency_cm-1": 687, "symmetry": "A′", "area_percent_of_strongest": 34, "kinetic_energy_and_motion": "N 70%, Al 26%; stretches Al–N"}, {"frequency_cm-1": 701, "symmetry": "A″", "area_percent_of_strongest": 14, "kinetic_energy_and_motion": "N 76%, Al 24%; stretches Al–N"}, {"frequency_cm-1": 713, "symmetry": "A′", "area_percent_of_strongest": 88, "kinetic_energy_and_motion": "N 82%, Al 16%; stretches B–N"}, {"frequency_cm-1": 718, "symmetry": "A″", "area_percent_of_strongest": 25, "kinetic_energy_and_motion": "N 70%, Al 30%; stretches Al–N"}, {"frequency_cm-1": 732, "symmetry": "A′", "area_percent_of_strongest": 14, "kinetic_energy_and_motion": "N 66%, Al 23%; stretches Al–N"}, {"frequency_cm-1": 738, "symmetry": "A′", "area_percent_of_strongest": 21, "kinetic_energy_and_motion": "N 73%, Al 25%; stretches Al–N"}, {"frequency_cm-1": 740, "symmetry": "A″", "area_percent_of_strongest": 9, "kinetic_energy_and_motion": "N 70%, Al 24%; stretches Al–N"}, {"frequency_cm-1": 752, "symmetry": "A′", "area_percent_of_strongest": 33, "kinetic_energy_and_motion": "N 89%; stretches Al–N"}, {"frequency_cm-1": 758, "symmetry": "A″", "area_percent_of_strongest": 16, "kinetic_energy_and_motion": "N 64%, Al 25%; stretches Al–N"}, {"frequency_cm-1": 761, "symmetry": "A′", "area_percent_of_strongest": 22, "kinetic_energy_and_motion": "N 53%, B 28%, Al 20%; stretches Al–N"}, {"frequency_cm-1": 771, "symmetry": "A″", "area_percent_of_strongest": 3, "kinetic_energy_and_motion": "N 86%; stretches Al–N"}, {"frequency_cm-1": 782, "symmetry": "A′", "area_percent_of_strongest": 3, "kinetic_energy_and_motion": "N 86%; stretches Al–N"}, {"frequency_cm-1": 789, "symmetry": "A′", "area_percent_of_strongest": 9, "kinetic_energy_and_motion": "N 87%; stretches Al–N"}, {"frequency_cm-1": 800, "symmetry": "A″", "area_percent_of_strongest": 19, "kinetic_energy_and_motion": "N 87%; stretches Al–N"}, {"frequency_cm-1": 807, "symmetry": "A′", "area_percent_of_strongest": 11, "kinetic_energy_and_motion": "N 74%, B 19%"}, {"frequency_cm-1": 823, "symmetry": "A′", "area_percent_of_strongest": 15, "kinetic_energy_and_motion": "N 77%; stretches Al–N"}], "optical_modes_by_where_symmetry_allows_them": {"Raman and infrared": "26A′ + 19A″"}, "mean_electronic_permittivity": 4.34}, "ground_state": {"method": "r²SCAN", "program": "dft", "energy_above_hull_meV_per_atom": 136, "magnetic_order": "none"}, "notes_on_the_results": {"notes": ["The line at 713 cm⁻¹ is 88% as strong as the strongest, so a small error could make them change places.", "In the vibration at 424 cm⁻¹, with the largest move of an atom taken as 0.1 Å, the first-order changes of length include −0.16 to +0.16 Å for B–N (1.63 to 1.71 Å long, and changing most at 1.71) and −0.04 to +0.04 Å for Al–N (1.84 to 1.93 Å long, and changing most at 1.93).", "Polar modes are given at their transverse frequencies, with only the Raman area that is scattered within about 15 cm⁻¹ of those. Their longitudinal and oblique waves scatter at other frequencies, up to 959 cm⁻¹, and are left out of the lines, the total and the shares.", "A separate calculation of its harmonic spectrum, by frozen waves, found no imaginary mode at its own wavevectors."]}, "run_times": {"this_property": ["r²SCAN DFPT Γ-point phonons, permittivity and Born charges with their ground state (16 atoms, 4×4×4 k-mesh, further k-points of its own for the field's response): 24 s on 16 vCPUs (AMD EPYC).", "r²SCAN DFPT Raman tensors and χ⁽²⁾ with their ground state (16 atoms, 3×3×3 k-mesh, 4×4×4 k-mesh for the density and further k-points of its own for the field's response): 70 s on 16 vCPUs (AMD EPYC).", "Together these used 25 vCPU-minutes."]}}